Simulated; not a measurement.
{"series": "A molecule breaks one of a surface atom's bonds (the etchant: HF; the surface: β-Si₃N₄(0001) with 6.0 NH₂ and 6.0 NH per nm²; the site: 1; the bond: to *NH (a back bond); the atom's end groups: F; the atom's bonds to the solid: 3)", "what_changes": "the proton's relay", "about": "These values are gathered from the members' own records, and the series may have further members that aren't given here. A pair of members is compared in the methods that have both. The methods disagree on it if two put it in opposite orders, each by more than any stated margin, and it's otherwise too close to tell if one is within that margin. Signs are counted likewise. A percentage is null where the mean size is within the margin. Agreement between methods doesn't show that they're right.", "quantities": [{"quantity": "the barrier from the lowest earlier minimum on the surface to the saddle, in eV"}, {"quantity": "the largest rise on the whole way from the reactants to the products, any desorption included, in eV"}, {"quantity": "the saddle's energy from the gas, in eV"}, {"quantity": "the adsorption energy, in eV", "methods_and_checks": ["Plane-wave PAW DFT on slabs in the DFT code, with no zero-point terms. A learned potential proposed the structures, r²SCAN+rVV10 converged them, and any other method is a single point on those. Where 17 saddles from the same search were set against experiments, mostly for small molecules on silicon and metals, r²SCAN+rVV10's energy from the gas was off by 0.38 eV on average (70% of their mean size), and too low in 16. Against seven measured activation energies of eliminations from silanes, halodisilanes and germanes in the gas, r²SCAN+rVV10 with zero-point terms was off by 0.18 eV on average (8%), and missed our mark on the changes between like reactions (0.28 eV off, or about 100% of their mean size). On those molecules ωB97M-V (7%) and CCSD(T) (5%) met our marks. The highest step of one atom's removal didn't predict the measured activation energies of eight whole etches of Si and SiO₂, and missed our mark. Three of those, all by halogens or their atoms, had a stage for which no path to a stable product was found, and the other five were off by 0.8 eV on average (about 80%). RPBE has no dispersion term, so can put a state that dispersion binds, as it does a large adsorbed molecule, far too high. The methods' agreement is therefore also counted without it. A value “on a cluster” is a hybrid's on the slab, corrected to the named method on a cluster that is cut from it, and so isn't independent of that hybrid's."], "members": [{"member": "HF", "note": "Its own record lists a doubt. The bond may stay as a dative one, so this is an addition across it. In its adsorbed complex a proton is shared or has passed to a base.", "r²SCAN+rVV10": -1.72, "CCSD(T) on a cluster": -1.36, "HSE06-D3(BJ)": -1.58, "rev-vdW-DF2": -1.62, "RPBE": -1.04, "ωB97M-V": -1.46}, {"member": "H₂O", "note": "Its own record lists a doubt. The bond may stay as a dative one, so this is an addition across it.", "r²SCAN+rVV10": -1.44, "CCSD(T) on a cluster": -1.2, "HSE06-D3(BJ)": -1.31, "rev-vdW-DF2": -1.29, "RPBE": -0.6, "ωB97M-V": -1.23}, {"member": "NH₃", "note": "Its own record lists a doubt. The bond may stay as a dative one, so this is an addition across it.", "r²SCAN+rVV10": -1.28, "CCSD(T) on a cluster": -1.11, "HSE06-D3(BJ)": -1.22, "rev-vdW-DF2": -1.17, "RPBE": -0.53, "ωB97M-V": -1.13}, {"member": "a group of the surface", "note": "Its own record lists a doubt. The bond may stay as a dative one, so this is an addition across it.", "r²SCAN+rVV10": -0.82, "CCSD(T) on a cluster": -0.64, "HSE06-D3(BJ)": -0.72, "rev-vdW-DF2": -0.74, "RPBE": -0.4, "ωB97M-V": -0.66}, {"member": "iPrOH", "note": "Its own record lists a doubt. The bond may stay as a dative one, so this is an addition across it.", "r²SCAN+rVV10": -1.44, "CCSD(T) on a cluster": -1.26, "HSE06-D3(BJ)": -1.33, "rev-vdW-DF2": -1.29, "RPBE": -0.34, "ωB97M-V": -1.29}, {"member": "none", "note": "Its own record lists a doubt. The bond may stay as a dative one, so this is an addition across it.", "r²SCAN+rVV10": -0.82, "CCSD(T) on a cluster": -0.64, "HSE06-D3(BJ)": -0.71, "rev-vdW-DF2": -0.74, "RPBE": -0.4, "ωB97M-V": -0.66}], "agreement": {"margin": 0.03, "all methods but CCSD(T) on a cluster and RPBE": {"on_each_member's_sign": {"agree": 6, "disagree": 0}, "on_each_pair's_order": {"agree": 13, "disagree": 0, "too_close_to_tell": 2}}, "all methods": {"on_each_member's_sign": {"agree": 6, "disagree": 0}, "on_each_pair's_order": {"agree": 10, "disagree": 4, "too_close_to_tell": 1}}, "HSE06-D3(BJ) against r²SCAN+rVV10": {"on_each_member's_sign": {"agree": 6, "disagree": 0}, "on_each_pair's_order": {"agree": 13, "disagree": 0, "too_close_to_tell": 2}, "mean_difference": 0.108, "mean_absolute_difference_as_percent_of_the_mean_size": 8.6, "mean_absolute_difference_in_changes_between_members_as_percent_of_their_mean_size": 7.5}, "rev-vdW-DF2 against r²SCAN+rVV10": {"on_each_member's_sign": {"agree": 6, "disagree": 0}, "on_each_pair's_order": {"agree": 13, "disagree": 0, "too_close_to_tell": 2}, "mean_difference": 0.112, "mean_absolute_difference_as_percent_of_the_mean_size": 8.9, "mean_absolute_difference_in_changes_between_members_as_percent_of_their_mean_size": 8.7}, "ωB97M-V against r²SCAN+rVV10": {"on_each_member's_sign": {"agree": 6, "disagree": 0}, "on_each_pair's_order": {"agree": 13, "disagree": 0, "too_close_to_tell": 2}, "mean_difference": 0.182, "mean_absolute_difference_as_percent_of_the_mean_size": 14.5, "mean_absolute_difference_in_changes_between_members_as_percent_of_their_mean_size": 11.2}, "CCSD(T) on a cluster against r²SCAN+rVV10": {"on_each_member's_sign": {"agree": 6, "disagree": 0}, "on_each_pair's_order": {"agree": 13, "disagree": 0, "too_close_to_tell": 2}, "mean_difference": 0.218, "mean_absolute_difference_as_percent_of_the_mean_size": 17.4, "mean_absolute_difference_in_changes_between_members_as_percent_of_their_mean_size": 17.3}, "RPBE against r²SCAN+rVV10": {"on_each_member's_sign": {"agree": 6, "disagree": 0}, "on_each_pair's_order": {"agree": 10, "disagree": 3, "too_close_to_tell": 2}, "mean_difference": 0.702, "mean_absolute_difference_as_percent_of_the_mean_size": 56.0, "mean_absolute_difference_in_changes_between_members_as_percent_of_their_mean_size": 72.5}}}, {"quantity": "the reaction energy, in eV", "methods_and_checks": ["Plane-wave PAW DFT on slabs in the DFT code, with no zero-point terms. A learned potential proposed the structures, r²SCAN+rVV10 converged them, and any other method is a single point on those. Where 17 saddles from the same search were set against experiments, mostly for small molecules on silicon and metals, r²SCAN+rVV10's energy from the gas was off by 0.38 eV on average (70% of their mean size), and too low in 16. Against seven measured activation energies of eliminations from silanes, halodisilanes and germanes in the gas, r²SCAN+rVV10 with zero-point terms was off by 0.18 eV on average (8%), and missed our mark on the changes between like reactions (0.28 eV off, or about 100% of their mean size). On those molecules ωB97M-V (7%) and CCSD(T) (5%) met our marks. The highest step of one atom's removal didn't predict the measured activation energies of eight whole etches of Si and SiO₂, and missed our mark. Three of those, all by halogens or their atoms, had a stage for which no path to a stable product was found, and the other five were off by 0.8 eV on average (about 80%). RPBE has no dispersion term, so can put a state that dispersion binds, as it does a large adsorbed molecule, far too high. The methods' agreement is therefore also counted without it. A value “on a cluster” is a hybrid's on the slab, corrected to the named method on a cluster that is cut from it, and so isn't independent of that hybrid's. A relay comes back unchanged, so it can't change this energy. Any differences here only show which forms of the surface and the product each case's search found."], "members": [{"member": "HF", "note": "Its own record lists a doubt. The bond may stay as a dative one, so this is an addition across it. In its adsorbed complex a proton is shared or has passed to a base.", "r²SCAN+rVV10": 0.05, "CCSD(T) on a cluster": 0.28, "HSE06-D3(BJ)": 0.2, "rev-vdW-DF2": 0.16, "RPBE": 0.65, "ωB97M-V": 0.21}, {"member": "H₂O", "note": "Its own record lists a doubt. The bond may stay as a dative one, so this is an addition across it.", "r²SCAN+rVV10": 0.07, "CCSD(T) on a cluster": 0.28, "HSE06-D3(BJ)": 0.22, "rev-vdW-DF2": 0.18, "RPBE": 0.68, "ωB97M-V": 0.22}, {"member": "NH₃", "note": "Its own record lists a doubt. The bond may stay as a dative one, so this is an addition across it.", "r²SCAN+rVV10": 0.07, "CCSD(T) on a cluster": 0.28, "HSE06-D3(BJ)": 0.22, "rev-vdW-DF2": 0.18, "RPBE": 0.68, "ωB97M-V": 0.22}, {"member": "a group of the surface", "note": "Its own record lists a doubt. The bond may stay as a dative one, so this is an addition across it.", "r²SCAN+rVV10": 0.05, "CCSD(T) on a cluster": 0.28, "HSE06-D3(BJ)": 0.2, "rev-vdW-DF2": 0.16, "RPBE": 0.65, "ωB97M-V": 0.21}, {"member": "iPrOH", "note": "Its own record lists a doubt. The bond may stay as a dative one, so this is an addition across it.", "r²SCAN+rVV10": 0.07, "CCSD(T) on a cluster": 0.28, "HSE06-D3(BJ)": 0.22, "rev-vdW-DF2": 0.18, "RPBE": 0.68, "ωB97M-V": 0.22}, {"member": "none", "note": "Its own record lists a doubt. The bond may stay as a dative one, so this is an addition across it. It's to the lowest product found. The path's own is +0.11 eV in r²SCAN+rVV10.", "r²SCAN+rVV10": 0.05, "CCSD(T) on a cluster": 0.27, "HSE06-D3(BJ)": 0.2, "rev-vdW-DF2": 0.16, "RPBE": 0.65, "ωB97M-V": 0.21}], "agreement": {"margin": 0.03, "all methods but CCSD(T) on a cluster and RPBE": {"on_each_member's_sign": {"agree": 6, "disagree": 0}, "on_each_pair's_order": {"agree": 0, "disagree": 0, "too_close_to_tell": 15}}, "all methods": {"on_each_member's_sign": {"agree": 6, "disagree": 0}, "on_each_pair's_order": {"agree": 0, "disagree": 0, "too_close_to_tell": 15}}, "HSE06-D3(BJ) against r²SCAN+rVV10": {"on_each_member's_sign": {"agree": 6, "disagree": 0}, "on_each_pair's_order": {"agree": 0, "disagree": 0, "too_close_to_tell": 15}, "mean_difference": 0.15, "mean_absolute_difference_as_percent_of_the_mean_size": 250.0, "mean_absolute_difference_in_changes_between_members_as_percent_of_their_mean_size": null}, "rev-vdW-DF2 against r²SCAN+rVV10": {"on_each_member's_sign": {"agree": 6, "disagree": 0}, "on_each_pair's_order": {"agree": 0, "disagree": 0, "too_close_to_tell": 15}, "mean_difference": 0.11, "mean_absolute_difference_as_percent_of_the_mean_size": 183.3, "mean_absolute_difference_in_changes_between_members_as_percent_of_their_mean_size": null}, "ωB97M-V against r²SCAN+rVV10": {"on_each_member's_sign": {"agree": 6, "disagree": 0}, "on_each_pair's_order": {"agree": 0, "disagree": 0, "too_close_to_tell": 15}, "mean_difference": 0.155, "mean_absolute_difference_as_percent_of_the_mean_size": 258.3, "mean_absolute_difference_in_changes_between_members_as_percent_of_their_mean_size": null}, "CCSD(T) on a cluster against r²SCAN+rVV10": {"on_each_member's_sign": {"agree": 6, "disagree": 0}, "on_each_pair's_order": {"agree": 0, "disagree": 0, "too_close_to_tell": 15}, "mean_difference": 0.218, "mean_absolute_difference_as_percent_of_the_mean_size": 363.9, "mean_absolute_difference_in_changes_between_members_as_percent_of_their_mean_size": null}, "RPBE against r²SCAN+rVV10": {"on_each_member's_sign": {"agree": 6, "disagree": 0}, "on_each_pair's_order": {"agree": 0, "disagree": 0, "too_close_to_tell": 15}, "mean_difference": 0.605, "mean_absolute_difference_as_percent_of_the_mean_size": 1008.3, "mean_absolute_difference_in_changes_between_members_as_percent_of_their_mean_size": null}}}]}